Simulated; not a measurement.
{"formula": "Nb3Ge", "space_group": "I-4", "property": "plasma frequency and Fermi velocity", "method": {"name": "r²SCAN", "program": "The DFT code and BoltzTraP2 26.3.1", "known_error": "In our tests on 28 metals, its plasma frequencies missed the measured ones by 13% in the median and were mostly too high, most of all in the magnets Fe and FeSn, at 1.7 and 2.6 times the measured."}, "notes": ["BoltzTraP2 interpolated the bands from 2129 irreducible k-points. The sums over the Fermi surface are at 300 K, without spin–orbit coupling. The plasma frequency is Drude's, unscreened. All electrons are taken to have one mean free path λ, which isn't calculated. Correlations that make electrons heavier are left out."], "structure": {"cell": {"a": 10.37, "c": 5.208}, "sites": [["Nb", "8g", 0.0109, 0.1456, 0.2308], ["Nb", "8g", 0.0813, 0.5955, 0.0171], ["Nb", "8g", 0.1957, 0.7156, 0.4898], ["Ge", "8g", 0.023, 0.2091, 0.7303]], "relaxed_in": "r²SCAN", "starting_structure": "a calculated one from the Alexandria database"}, "values": {"plasma_frequency_eV": 1.5, "rms_fermi_velocity_1e5_m_per_s": 1.65, "resistivity_times_mean_free_path_1e-16_ohm_m2": 39.5, "lowest_plasma_frequency_eV": 1.21, "highest_plasma_frequency_eV": 1.63, "resistivity_times_mean_free_path_along_best_axis_1e-16_ohm_m2": 34.9, "resistivity_times_mean_free_path_along_worst_axis_1e-16_ohm_m2": 53.7}, "measured": ["Measured on Nb3Ge (Pm-3n): plasma energy 4 eV (film, far-infrared transmission).", "Measured on Nb3Ge (Pm-3n): plasma energy 4 eV (by far-infrared transmission, on a film)."], "ground_state": {"method": "r²SCAN", "program": "dft", "energy_above_hull_meV_per_atom": 36, "magnetic_order": "none"}, "notes_on_the_results": {"notes": ["The plasma frequency is 1.63 eV in the ab plane and 1.21 along c, with a root mean square of 1.50. On their own k-mesh, these sums have 0.55 states per eV and atom at the Fermi level.", "The resistivity times λ is 34.9 × 10⁻¹⁶ Ω m² in the ab plane and 53.7 along c, with a harmonic mean of 39.5.", "The remaining notes are on the crystal's structure and ground state.", "Another structure of this formula, one from the Materials Project in space group P4_2/n, lies 28 meV per atom below the crystal."]}, "run_times": {"this_property": ["r²SCAN single point with band energies, 10 runs (16 atoms, 160 k-points): from 13 s (bands at 50 k-points) to 2.2 min (bands at 1,064 k-points) on 16 vCPUs (AMD EPYC), summing to 11 min.", "BoltzTraP2, band interpolation and Boltzmann transport, 5 runs (16 atoms, 9 bands): from 3 s (50 irreducible k-points) to 23 s (2,129 irreducible k-points) on 4 vCPUs (AMD EPYC), summing to 38 s.", "Together these used 2.9 vCPU-hours."]}}